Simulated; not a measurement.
{"formula": "TiP2", "space_group": "I4/mcm", "property": "electric field gradients and quadrupole couplings", "method": {"name": "r²SCAN", "program": "dft", "known_error": "In our tests on 74 crystals, 83 quadrupole couplings of various elements lay typically 10% from the measured ones, and within 25% four times in five, though small ones can be far off."}, "notes": ["The gradients are for atoms at rest. Vzz is the tensor's principal value of largest size. A coupling is the size of eQVzz/h, for the isotope's tabulated quadrupole moment Q (Stone, IAEA, INDC(NDS)-0833, 2021)."], "caution": "Some of these results are doubtful; see the notes after them.", "structure": {"cell": {"a": 5.416, "c": 6.174}, "sites": [["Ti", "4a", 0, 0, 0.25], ["P", "8h", 0.1412, 0.6412, 0]], "relaxed_in": "r²SCAN", "starting_structure": "a guess, made by putting other elements into another crystal's structure, and relaxing or resizing it with learned potentials"}, "values": {"sites": {"Ti": {"Vzz_1e21_V_per_m2": 0.1, "asymmetry": 0.0, "Vzz_axis": "along c", "isotope": "49Ti", "quadrupole_coupling_size_MHz": 0.623, "highest_NQR_line_MHz": 0.134}, "P": {"Vzz_1e21_V_per_m2": 4.73, "asymmetry": 0.75}}}, "ground_state": {"method": "r²SCAN", "program": "dft", "energy_above_hull_meV_per_atom": 37, "magnetic_order": "none"}, "notes_on_the_results": {"notes": ["At Ti, a coarser mesh of k-points changes the gradient by 7%.", "At P, a coarser mesh of k-points may change the gradient by up to a quarter, or by 0.04 × 10²¹ V/m² where it is small.", "The remaining notes are on the crystal's structure and ground state.", "The crystal lies 37 meV per atom above another structure of this formula, one from the Materials Project in space group Pnma."]}, "run_times": {"this_property": ["r²SCAN single point with electric field gradients (6 atoms, 17×17×17 k-mesh): 7 s on 16 vCPUs (AMD EPYC).", "r²SCAN single point with electric field gradients (6 atoms, 13×13×13 k-mesh): 11 s on 4 vCPUs (Intel Xeon).", "Together these used 2.6 vCPU-minutes."]}}